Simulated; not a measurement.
{"step": "SiH2I2* → SiHI2* + H*", "covered_by": "Br*, 8 in the cell, or 6.4 a nm²", "face": "tetragonal WSi₂(112)", "about": "Part of a network of reactions for the thermal atomic layer deposition of WSi2 on itself. The slab was cut from the crystal at rev-vdW-DF2's lattice (a = 3.226, c = 7.858 Å), and is 8.4 Å thick, with its lowest 57% of atoms held and Si outermost. In rev-vdW-DF2 it had the lowest surface energy of 19 endings of 9 low-index faces that aren't polar, each in its smallest cell, at chemical potentials midway between those of the film's equilibria with its two neighbouring solids. In rev-vdW-DF2's tests of this slab with Cl, CO and an adatom, a finer k-mesh than the energies' moved an energy of adsorption by up to 0.005 eV (0.3%), a wider cell (where the site was the same) by 0.04 eV (2.4%), and more held layers by 0.09 eV (5.5%), where the percentages are of those energies' mean size. Its outer atoms shift off their symmetric places, in patterns that lie within 0.02 eV a cell of one another. The film is taken to be this form of the crystal, though it may grow in another, or be amorphous.", "method": "Plane-wave PAW DFT in our DFT code. rev-vdW-DF2 made the structures and vibrations, from starts that learned potentials proposed, and r²SCAN+rVV10, optB88-vdW and RPBE are single points on those structures. optB88-vdW is close kin to rev-vdW-DF2, so their agreement shows little. RPBE has no dispersion, so it binds large fragments too weakly, to the slab and to each other. A star marks what is adsorbed. Energies are electronic, with no zero-point energy unless they say so. PET-MAD ran with D3 dispersion. The slab is W24Si60, with its lowest 48 atoms held, in a cell of 1.24 nm² by 27.5 Å, with a dipole correction. Its k-mesh is 2×2 shifted for structures and 3×3 for energies, which are extrapolated from a Gaussian smearing of 0.2 eV. Each energy had a search for lower electronic states. rev-vdW-DF2's also tested for a magnet, and the other methods have spin only where it found one. In a bond or a structure the slab's atoms are marked (s) and the layer's (l), and z is from the slab's highest atom under the layer alone. Atoms count as bonded within 1.22 times the sum of their covalent radii plus 0.1 Å, and hollows of different stacking aren't told apart. Wavenumbers are with the slab held still, so by the reduced mass the stretch of a bond to one of its atoms is too low, by up to about half where that atom is much the lighter. The layer is held still too, so the stretch of a heavy atom's bond to one of its light atoms can be several times too low. The layer's copies are spectators, and whatever the equation names is added to them. Every structure has that same count, which stay whole on the slab but are arranged anew, and its energy is taken against the layer alone, as its own search arranged it, which needn't be the lowest way. What is added can squeeze the spectators into the rest of a small cell, which can cost more than on a wide face at this coverage. Only a metal atom that is added, bare or in a complex, may bond to spectators, and not if one of its ligands is their like. Any other bond to one counts as another species, and so as another step. Whether such a layer would form, or last at a process's temperature, isn't tested here. Each reactant and product is at its lowest found, in a cell of its own with the whole layer. But SiH2I2* was sought by landing the free molecule, so a lower form may lie behind a barrier. A path may pass through such a form, and the values still count from the given one.", "the_layer_alone_in_rev-vdW-DF2": {"copies_by_their_bonds": {"Br to 1 Si": 6, "Br to 1 Si and 1 W": 2}, "it_rebuilds_the_face": "It moves atoms of the slab by up to about 0.9 Å."}, "search": "The learned potential PET-MAD began 18 scans and 40 guesses with the bonds half made, tried tops in 96 further arrangements of the spectators, and refined the lowest. DFT tried 3 of its lowest paths, and a lower one may exist. Moves between sites, of the spectators too, are taken to be faster than the step.", "known_errors": ["Against 15 barriers of small molecules on Ru, Rh, Ir and NiAl, derived from measurements (three are those of functionals that match molecular beams, one of them RPBE), the mean absolute error was 0.41 eV (46% of the mean size) in rev-vdW-DF2, 0.50 (55%) in r²SCAN+rVV10, 0.35 (39%) in optB88-vdW and 0.16 (18%) in RPBE. On average rev-vdW-DF2 put the 7 from the gas 0.56 eV (77%) too low, the 5 splittings on the surface 0.29 eV (31%) too low and the 3 recombinations 0.28 eV (22%) too high. In rev-vdW-DF2, 29 differences between them of over 0.2 eV (0.87 on average) were 58% off, and 86% had the right sign. So rev-vdW-DF2 missed our pass mark (0.2 eV and 25%, with differences under 50% off and 85% right in sign). RPBE met it. Trends between faces are barely tested. No measured case had a halogen, a precursor or a large ligand, or was on Mo or a silicide.", "That check is of clean faces. Among spectators only two values were checked, water's binding among O on Ru and CO's barrier to burning among O on Rh (with 0.44 of a layer, against the measured 0.5), and the mean absolute error was 0.18 eV (20% of the mean size) in rev-vdW-DF2, 0.33 (37%) in r²SCAN+rVV10, 0.18 (21%) in optB88-vdW and 0.27 (30%) in RPBE. These are too few for a pass.", "A lower arrangement may exist. A fragment that is no step's reactant has seldom had such a start.", "Of 161 random states and tops on covered faces, a search twice as long from another seed found one lower by over 0.1 eV for 29 (18%), by 1.12 eV at most, and only a higher one for 25. It found one for 1 of the 2 that had none.", "In 14 random cases with no spin in the narrower cells, VASP's r²SCAN+rVV10 gave the saddles' heights over their two ends within 0.008 eV of this program's on average (1.0% of their mean size), and 0.04 eV at worst."], "outcome": "The top is a saddle that was converged on DFT's forces, with a negative curvature along its mode. DFT relaxations from its two sides gave the structures before and after it. Those could stop at 0.05 eV/Å, so either may be a shelf and no true minimum.", "top_above_the_reactants_eV": {"covered": {"rev-vdW-DF2": 1.73, "r²SCAN+rVV10": 1.87, "optB88-vdW": 1.84, "RPBE": 2.85, "range": "1.12 eV, 54% of their mean size (0.14 eV without RPBE)"}, "clean": {"rev-vdW-DF2": 0.18, "r²SCAN+rVV10": 0.25, "optB88-vdW": 0.22, "RPBE": 0.28}}, "top_above_the_free_molecule_eV": {"covered": {"rev-vdW-DF2": 1.27, "r²SCAN+rVV10": 1.36, "optB88-vdW": 1.23, "RPBE": 3.13, "range": "1.90 eV, 109% of their mean size (0.13 eV without RPBE)", "signs": "agree"}, "clean": {"rev-vdW-DF2": -0.45, "r²SCAN+rVV10": -0.41, "optB88-vdW": -0.48, "RPBE": 0.46}}, "top_above_the_products_eV": {"covered": {"rev-vdW-DF2": 1.58, "r²SCAN+rVV10": 1.79, "optB88-vdW": 1.64, "RPBE": 1.78, "range": "0.21 eV, 12% of their mean size (0.21 eV without RPBE)"}, "clean": {"rev-vdW-DF2": 1.5, "r²SCAN+rVV10": 1.71, "optB88-vdW": 1.53, "RPBE": 1.55}}, "reaction_energy_eV": {"covered": {"rev-vdW-DF2": 0.15, "r²SCAN+rVV10": 0.08, "optB88-vdW": 0.2, "RPBE": 1.07, "range": "0.99 eV, 264% of their mean size (0.12 eV without RPBE)", "signs": "agree"}, "clean": {"rev-vdW-DF2": -1.31, "r²SCAN+rVV10": -1.46, "optB88-vdW": -1.31, "RPBE": -1.27}}, "rise_of_the_top_from_the_clean_face_eV": {"rev-vdW-DF2": 1.71, "r²SCAN+rVV10": 1.78, "optB88-vdW": 1.71, "RPBE": 2.66, "range": "0.95 eV, 48% of their mean size (0.07 eV without RPBE)", "signs": "agree"}, "rates": {"about": "By transition-state theory, at kT/h over the highest in free energy of the top and the two sides, with no tunnelling, diffusion or count of equivalent paths. Where two fragments meet, a constant is per site, and is to be multiplied by both coverages. The adsorbate's atoms vibrate harmonically on a rigid slab, with imaginary modes and those under 50 cm⁻¹ raised to that, which understates the entropy of what is loosely bound. They leave out the layer's own vibrations and the entropy of its arrangements.", "°C": [200, 300, 400], "forward": {"rev-vdW-DF2_zero_point_change_to_the_top_eV": -0.12, "rev-vdW-DF2_prefactor_over_the_top_at_300_°C_per_s": "2.5e+12", "log10_rate_constant_per_s": {"rev-vdW-DF2": [-4.8, -1.7, 0.4], "r²SCAN+rVV10": [-6.2, -2.9, -0.6], "optB88-vdW": [-5.9, -2.7, -0.4], "RPBE": [-16.7, -11.6, -8.0], "range": [11.9, 9.9, 8.4], "range_without_RPBE": [1.4, 1.2, 1.0]}}, "backward": {"rev-vdW-DF2_zero_point_change_to_the_top_eV": -0.08, "rev-vdW-DF2_prefactor_over_the_top_at_300_°C_per_s": "6.0e+12", "log10_rate_constant_per_s": {"rev-vdW-DF2": [-3.3, -0.4, 1.6], "r²SCAN+rVV10": [-5.5, -2.3, 0.0], "optB88-vdW": [-3.9, -0.9, 1.1], "RPBE": [-5.4, -2.2, 0.1], "range": [2.2, 1.9, 1.6], "range_without_RPBE": [2.2, 1.9, 1.6]}}, "from_the_gas": {"about": "Of an ideal gas that is trapped at every collision, and then either leaves or takes this step, on 15 sites a nm². It assumes a free way to where the path begins, which may be a ready hole in the layer, so the real chance may be orders of magnitude lower.", "collisions_per_site_and_s_at_10_Pa": [4800.0, 4400.0, 4000.0], "log10_chance_per_collision_if_the_way_in_is_free": {"rev-vdW-DF2": [-17.4, -15.0, -13.3], "r²SCAN+rVV10": [-18.5, -15.9, -14.1], "optB88-vdW": [-17.0, -14.7, -13.0], "RPBE": [-37.3, -31.4, -27.3], "range": [20.3, 16.7, 14.3], "range_without_RPBE": [1.5, 1.2, 1.1]}}}, "in_rev-vdW-DF2": {"apart": {"SiH2I2*": "it lies clear of the slab", "H*": "H to 1 W", "SiHI2*": "Si to 1 Si"}, "along_the_path": {"before": {"eV_against_the_top_on_the_structures_mesh": -0.94, "parting_Si2–H4_Å": 1.49, "bonded": "I to 1 Si"}, "top": {"eV_against_the_top_on_the_structures_mesh": 0.0, "parting_Si2–H4_Å": 1.76, "bonded": "Si to 1 Si; H to 1 Si; I to 1 Si"}, "after": {"eV_against_the_top_on_the_structures_mesh": -0.74, "parting_Si2–H4_Å": 3.68, "bonded": "Si to 1 Si; H to 2 Si"}}, "at_the_top": {"bonds_to_the_slab_Å": {"Si2–Si(s)": [2.53], "H4–Si(s)": [1.86], "I5–Si(s)": [3.08]}, "own_bonds_Å": {"I1–Si2": 2.51, "Si2–H3": 1.49, "Si2–H4": 1.76, "Si2–I5": 2.6}, "bader_charge_e": -0.26, "bader_charges_e": {"I1": -0.42, "Si2": 1.48, "H3": -0.61, "H4": -0.38, "I5": -0.33}, "work_function_eV": {"the_layer_alone": 5.37, "with_it": 5.3}, "wavenumbers_cm-1": "270i 29 38 45 57 88 92 244 270 380 565 703 745 845 2118", "to_the_nearest_spectators_Å": ["I1–Br(l) 3.64", "I5–Br(l) 3.76", "I1–Br(l) 3.87"], "structure_Å": "I1 0.00 0.00 4.12; Si2 1.04 -0.65 1.93; H3 1.86 0.56 1.64; H4 -0.27 -0.41 0.77; I5 2.72 -2.48 2.70; Si(s) 1.49 -2.09 -0.10; Si(s) -1.42 0.49 -0.38; Br(l) -2.33 -2.03 2.18; Br(l) 4.88 -5.51 2.21; Br(l) -1.22 2.25 1.21"}}, "notes": ["The two faces' tops are bound in unlike ways, so their difference includes a change of path.", "In RPBE the reactant lies above the free molecule at this structure, so barriers and rates from that state mean little there."], "doubts": ["Some of these results are doubtful; see the notes after them."], "notes_on_the_results": {"doubts": ["SiH2I2*, with the layer, moves an atom of the slab by about 0.96 Å, so it doesn't simply lie on the face as that was cut.", "H*, with the layer, moves an atom of the slab by about 1.59 Å, so it doesn't simply lie on the face as that was cut.", "SiHI2*, with the layer, moves an atom of the slab by about 1.57 Å, so it doesn't simply lie on the face as that was cut.", "In rev-vdW-DF2 2 of 5 starts of SiHI2* on the clean face didn't stay as they were. The lowest of those became SiI2* + H*, 0.41 eV below the given state, which may be short-lived.", "The top, with the layer, moves an atom of the slab by about 1.14 Å, so it doesn't simply lie on the face as that was cut."]}, "run_times": ["a search for a fragment's layers with the learned potential PET-MAD (100 atoms): 1,198 s on 16 vCPUs (AMD EPYC).", "anneals by molecular dynamics, and relaxations with a learned potential, and not DFT (92 atoms): 98 s on one shared H100.", "relaxations with a learned potential, and not DFT (92 atoms): 2 s on one shared H100.", "rev-vdW-DF2 relaxation of a slab in our DFT code, 5 runs (92 atoms): 66 to 101 s each on 16 vCPUs (AMD EPYC).", "rev-vdW-DF2 single point on a slab in our DFT code, with a search for lower electronic states, 4 runs (92 to 97 atoms): 29 to 373 s each on 16 vCPUs (AMD EPYC, Intel Xeon).", "a search for a fragment's poses with the learned potential PET-MAD (89 atoms): 413 s on 16 vCPUs (AMD EPYC).", "a search for a step's saddles with the learned potential PET-MAD, 2 runs (89 to 97 atoms): 2,566 to 2,688 s each on 16 vCPUs (Intel Xeon).", "a search for a fragment's poses among spectators with the learned potential PET-MAD (97 atoms): 624 s on 16 vCPUs (Intel Xeon).", "rev-vdW-DF2 search for a saddle and its ends in our DFT code, with the learned potential PET-MAD choosing the steps (97 atoms): 805 s on 16 vCPUs (AMD EPYC).", "r²SCAN+rVV10 single point on a slab in our DFT code, with a search for lower electronic states, 2 runs (92 to 97 atoms): 132 to 214 s each on 16 vCPUs (AMD EPYC, Intel Xeon).", "optB88-vdW single point on a slab in our DFT code, with a search for lower electronic states, 2 runs (92 to 97 atoms): 67 to 75 s each on 16 vCPUs (Intel Xeon).", "RPBE single point on a slab in our DFT code, with a search for lower electronic states, 2 runs (92 to 97 atoms): 48 to 55 s each on 16 vCPUs (Intel Xeon).", "rev-vdW-DF2 force constants of an adsorbate by finite differences in our DFT code (97 atoms): 581 s on 16 vCPUs (Intel Xeon)."]}